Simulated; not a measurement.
{"material": "amorphous Ta₂O₅ on monolayer WSe₂", "family": "amorphous insulators on monolayer channels", "design": {"channel": "WSe2", "host": "Ta", "guest": null, "share": 0.2, "nitrogen": 0}, "what": "one periodic stack of amorphous Ta₂O₅ and monolayer WSe₂, with two interfaces", "formula": "Ta34W12H8O89Se24", "method": "A stack is periodic, with one perfect trigonal prismatic sheet of 12 formula units between the two faces of a film of the insulator. The film was melted and quenched alone by the learned potential PET-MAD, with every mass set to 25 u, and four hydrogens on each face, which extra anions balance (two H₂O in an oxide). Restraints kept it within 21 Å, the anions apart, and each hydrogen on an anion near its face. That potential, with D3's dispersion, laid the sheet on the film and set the stack's height. Then r²SCAN+rVV10 relaxed its atoms for up to about eight steps at Γ, and r²SCAN at one other k-point lined up the sheet and the film's middle by the potentials at their atoms. The insulator's edges are medians over 6 cells of the glass alone, which PET-MAD quenched and r²SCAN relaxed. They are from PBE0 with 1/ε∞ of exact exchange, in one snapshot of PET-MAD's zero-point and 300 K vibrations. The sheet is cut from the 2H crystal, as r²SCAN+rVV10 relaxes that. Its edges are the free sheet's in HSE06, each moved as spin–orbit coupling moves r²SCAN's. The code is our DFT code, but for the crystal, the spin–orbit shifts and the glass's ε∞, which are VASP's.", "check_against_measurements": {"summary": "This method failed its check, against 20 barriers for holes by photoemission on MoS₂ and WS₂ of one or more layers. A change of insulator was 1.31 eV off (root mean square), where 0.5 was allowed and predicting no change gives 1.28. The values were 1.0 eV off, and the worst, one each of TiO₂ and ZnO, 2.5 eV. Three changes of channel on silica were 0.95 eV off, against 0.57. Six conduction edges by internal photoemission were from 0.4 eV too low to 1.4 eV too high. These figures are from before hydrogen was tethered to the anions in the melt. The channel's gap, which the barrier for electrons subtracts, is unchecked, as are the density, the permittivity and the bonds.", "properties": {}}, "caveats": ["The barriers rest on the dipoles of the film's faces, which the potential and the assumed amount of hydrogen set, and the standard errors leave that out. The potential feels no long-range field, and nothing keeps a film unpolarised. So a stack's barriers are for the film's middle, between faces whose own can differ by 2 eV. An insulator that is grown on a sheet may meet it quite differently, and its screening of the sheet's gap isn't included.", "A stack has a gap if r²SCAN gives it over 0.3 eV at its one k-point. The others are averaged in, and the mean is unsound if they are the majority.", "By our own rule, a cell is partly crystallised if its cations' strongest Bragg peak is over half a perfect crystal's. Glassy ones have 0.15 to 0.4 of it, and some lie between.", "The hybrid's gaps of these glasses can miss those of real films by about 2 eV either way. Silica's is 9.9 eV against a measured 8.9 (Afanas'ev and Stesmans, 2000).", "The quick quench leaves defects in some films, such as molecules of water, or silicon with under four anions."], "this_stack": {"electron_barrier_ev": 0.589, "hole_barrier_ev": 3.327, "r2scan_gap_at_one_k_point_ev": 1.901}, "mean_of_all_stacks": {"electron_barrier_ev": 0.277, "hole_barrier_ev": 3.639, "percent_with_a_gap": 100.0}, "partly_crystallised": false, "strongest_bragg_peak_of_the_cations": 0.305, "closest_pair_across_without_hydrogen": {"atoms": "Se–O", "angstrom": 2.91}, "hydrogens_on_no_anion": 0, "quench_ps": 14.7, "structure_from_learned_potential": {"lattice_angstrom": [[11.424, 0.0, 0.0], [-5.712, 9.894, 0.0], [0.0, 0.0, 25.497]], "sites_fractional": [["W", 0.1674, 0.6485, 0.0596], ["Se", 0.835, 0.315, 0.9948], ["Se", 0.8344, 0.3151, 0.1255], ["W", 0.3359, 0.982, 0.0598], ["Se", 0.0006, 0.6476, 0.9945], ["Se", 0.0011, 0.6483, 0.1251], ["W", 0.1695, 0.149, 0.0597], ["Se", 0.8337, 0.8142, 0.995], ["Se", 0.8345, 0.8149, 0.1254], ["W", 0.3349, 0.4823, 0.0598], ["Se", 0.002, 0.1498, 0.996], ["Se", 0.0019, 0.1478, 0.1243], ["W", 0.5011, 0.8155, 0.0598], ["Se", 0.1676, 0.4817, 0.9948], ["Se", 0.1685, 0.4827, 0.1251], ["W", 0.5015, 0.3153, 0.0599], ["Se", 0.1692, 0.9811, 0.9952], ["Se", 0.168, 0.9815, 0.1249], ["W", 0.6677, 0.6481, 0.0602], ["Se", 0.335, 0.3157, 0.9943], ["Se", 0.3347, 0.3156, 0.125], ["W", 0.8341, 0.9808, 0.06], ["Se", 0.5018, 0.6491, 0.9946], ["Se", 0.5009, 0.6492, 0.1251], ["W", 0.668, 0.1491, 0.0601], ["Se", 0.3349, 0.8153, 0.9945], ["Se", 0.3338, 0.8149, 0.1244], ["W", 0.8343, 0.4815, 0.06], ["Se", 0.5021, 0.1489, 0.9945], ["Se", 0.5013, 0.1487, 0.1252], ["W", 0.0002, 0.8139, 0.0598], ["Se", 0.6681, 0.4818, 0.9946], ["Se", 0.6677, 0.4816, 0.1254], ["W", 0.0013, 0.3166, 0.0604], ["Se", 0.669, 0.9824, 0.995], ["Se", 0.6677, 0.982, 0.1251], ["O", 0.0485, 0.2036, 0.5088], ["Ta", 0.8625, 0.7128, 0.3549], ["O", 0.6765, 0.4746, 0.749], ["Ta", 0.4279, 0.5789, 0.6988], ["O", 0.2562, 0.1618, 0.8544], ["O", 0.5301, 0.9415, 0.3387], ["O", 0.3867, 0.1698, 0.6235], ["O", 0.4413, 0.4087, 0.3426], ["O", 0.0692, 0.3375, 0.8068], ["Ta", 0.0886, 0.331, 0.4582], ["O", 0.2098, 0.8773, 0.653], ["Ta", 0.504, 0.6813, 0.5726], ["O", 0.3566, 0.3844, 0.6551], ["Ta", 0.0534, 0.551, 0.533], ["O", 0.0084, 0.9911, 0.9042], ["Ta", 0.7609, 0.4268, 0.5819], ["O", 0.1606, 0.4782, 0.5082], ["O", 0.6423, 0.2136, 0.7276], ["O", 0.1685, 0.7024, 0.5703], ["O", 0.5167, 0.7498, 0.7273], ["O", 0.1193, 0.049, 0.4662], ["O", 0.0066, 0.2529, 0.2356], ["O", 0.0049, 0.0691, 0.6753], ["Ta", 0.735, 0.2707, 0.4548], ["Ta", 0.983, 0.2288, 0.309], ["O", 0.3577, 0.9944, 0.7702], ["O", 0.7371, 0.4023, 0.407], ["O", 0.7751, 0.5102, 0.652], ["O", 0.4558, 0.7863, 0.5343], ["O", 0.2403, 0.3231, 0.4242], ["O", 0.7217, 0.5441, 0.3267], ["Ta", 0.0214, 0.4724, 0.7009], ["O", 0.4913, 0.2512, 0.8065], ["O", 0.4037, 0.4902, 0.5566], ["O", 0.7788, 0.8187, 0.7121], ["O", 0.9852, 0.7473, 0.8614], ["O", 0.6802, 0.152, 0.3952], ["O", 0.0605, 0.1052, 0.3135], ["Ta", 0.5948, 0.7187, 0.4447], ["Ta", 0.7724, 0.628, 0.7025], ["O", 0.1703, 0.3763, 0.3229], ["O", 0.866, 0.3019, 0.3174], ["O", 0.337, 0.7256, 0.8242], ["O", 0.9953, 0.6753, 0.3744], ["Ta", 0.3079, 0.1238, 0.7843], ["Ta", 0.8908, 0.1938, 0.8218], ["O", 0.1127, 0.9214, 0.5658], ["Ta", 0.3717, 0.0022, 0.6203], ["O", 0.7488, 0.0189, 0.6614], ["Ta", 0.8349, 0.9195, 0.6434], ["O", 0.4273, 0.5816, 0.4263], ["O", 0.6794, 0.2422, 0.6095], ["O", 0.8039, 0.0608, 0.3119], ["O", 0.2512, 0.1071, 0.3811], ["O", 0.1622, 0.5097, 0.4034], ["O", 0.6836, 0.7804, 0.8202], ["O", 0.8989, 0.4498, 0.7572], ["O", 0.425, 0.8357, 0.2385], ["O", 0.5073, 0.0044, 0.6592], ["O", 0.3329, 0.4924, 0.7617], ["O", 0.033, 0.6069, 0.658], ["O", 0.2712, 0.9304, 0.869], ["O", 0.3901, 0.638, 0.6341], ["O", 0.9237, 0.9865, 0.5753], ["O", 0.6687, 0.7856, 0.6088], ["O", 0.9102, 0.7787, 0.6453], ["O", 0.1712, 0.5812, 0.7427], ["Ta", 0.1508, 0.6666, 0.4079], ["O", 0.3049, 0.7893, 0.444], ["O", 0.5799, 0.8738, 0.4448], ["O", 0.3137, 0.2102, 0.5239], ["Ta", 0.3236, 0.4628, 0.3661], ["O", 0.0747, 0.5633, 0.8384], ["O", 0.0315, 0.6128, 0.467], ["Ta", 0.689, 0.1338, 0.3218], ["Ta", 0.9399, 0.5976, 0.8145], ["O", 0.9241, 0.4057, 0.5734], ["Ta", 0.0511, 0.7597, 0.6106], ["Ta", 0.6996, 0.1579, 0.6681], ["O", 0.7769, 0.4721, 0.8423], ["O", 0.6261, 0.0999, 0.4933], ["O", 0.1161, 0.9793, 0.7946], ["O", 0.2317, 0.7471, 0.3374], ["Ta", 0.4131, 0.9092, 0.8261], ["Ta", 0.3979, 0.7884, 0.3099], ["O", 0.8423, 0.0561, 0.7728], ["O", 0.1229, 0.3698, 0.6845], ["O", 0.9005, 0.7884, 0.2867], ["O", 0.8782, 0.293, 0.6792], ["Ta", 0.0715, 0.0755, 0.384], ["O", 0.5171, 0.9812, 0.8891], ["Ta", 0.5968, 0.3804, 0.3606], ["O", 0.295, 0.497, 0.8727], ["O", 0.5809, 0.413, 0.5825], ["Ta", 0.1648, 0.2364, 0.6742], ["O", 0.1763, 0.206, 0.5995], ["O", 0.9164, 0.6867, 0.7539], ["Ta", 0.4658, 0.9313, 0.4867], ["O", 0.5848, 0.2451, 0.3197], ["Ta", 0.2172, 0.5243, 0.8105], ["O", 0.573, 0.9542, 0.7901], ["O", 0.9167, 0.3284, 0.4611], ["O", 0.3964, 0.966, 0.5518], ["O", 0.6242, 0.6864, 0.5122], ["O", 0.8877, 0.1216, 0.8839], ["O", 0.9924, 0.1914, 0.3965], ["O", 0.9486, 0.8941, 0.3848], ["O", 0.26, 0.1964, 0.7287], ["Ta", 0.6814, 0.8721, 0.7665], ["Ta", 0.0943, 0.0719, 0.5414], ["Ta", 0.1063, 0.9324, 0.8642], ["O", 0.6166, 0.0968, 0.2484], ["O", 0.7154, 0.6981, 0.4014], ["O", 0.588, 0.581, 0.6867], ["Ta", 0.3967, 0.3348, 0.5866], ["O", 0.4884, 0.3098, 0.4268], ["Ta", 0.6748, 0.3317, 0.7858], ["O", 0.3878, 0.0396, 0.4565], ["O", 0.9132, 0.6167, 0.5629], ["O", 0.7524, 0.2356, 0.8248], ["O", 0.4108, 0.6366, 0.3258], ["Ta", 0.3304, 0.1608, 0.4498], ["O", 0.7143, 0.3715, 0.511], ["H", 0.5749, 0.1486, 0.2383], ["H", 0.4976, 0.9319, 0.2331], ["H", 0.855, 0.7333, 0.2567], ["H", 0.071, 0.2345, 0.2187], ["H", 0.958, 0.0413, 0.8964], ["H", 0.3265, 0.2227, 0.8779], ["H", 0.6126, 0.0127, 0.8871], ["H", 0.3766, 0.5653, 0.889]]}, "structure_after_r2scan": {"lattice_angstrom": [[11.424, 0.0, 0.0], [-5.712, 9.894, 0.0], [0.0, 0.0, 25.497]], "sites_fractional": [["W", 0.167, 0.6321, 0.0543], ["Se", 0.8341, 0.2987, 0.9894], ["Se", 0.8319, 0.2982, 0.1211], ["W", 0.3345, 0.9646, 0.0532], ["Se", 0.9989, 0.6298, 0.9889], ["Se", 0.0001, 0.6321, 0.1198], ["W", 0.1681, 0.1326, 0.0543], ["Se", 0.831, 0.7973, 0.9892], ["Se", 0.8339, 0.7973, 0.1205], ["W", 0.3326, 0.4652, 0.0547], ["Se", 0.0005, 0.1349, 0.9914], ["Se", 0.002, 0.1316, 0.1202], ["W", 0.4999, 0.7991, 0.0543], ["Se", 0.1649, 0.464, 0.9893], ["Se", 0.1677, 0.4671, 0.1208], ["W", 0.5003, 0.2987, 0.0546], ["Se", 0.1669, 0.9647, 0.9883], ["Se", 0.1675, 0.9643, 0.1188], ["W", 0.6667, 0.6312, 0.055], ["Se", 0.3344, 0.2999, 0.989], ["Se", 0.3335, 0.2987, 0.1201], ["W", 0.8337, 0.9643, 0.0554], ["Se", 0.5002, 0.6317, 0.9894], ["Se", 0.4995, 0.6323, 0.12], ["W", 0.6674, 0.1322, 0.0547], ["Se", 0.3335, 0.7971, 0.9878], ["Se", 0.3332, 0.7993, 0.1192], ["W", 0.8326, 0.4642, 0.0549], ["Se", 0.502, 0.1335, 0.9885], ["Se", 0.4992, 0.1307, 0.1196], ["W", 0.9986, 0.7972, 0.0539], ["Se", 0.6669, 0.4652, 0.989], ["Se", 0.6663, 0.4645, 0.1205], ["W", 0.9997, 0.3, 0.056], ["Se", 0.6691, 0.9656, 0.9897], ["Se", 0.6661, 0.9648, 0.1205], ["O", 0.0497, 0.2086, 0.5101], ["Ta", 0.86, 0.7223, 0.3565], ["O", 0.6789, 0.4856, 0.753], ["Ta", 0.4295, 0.5831, 0.7004], ["O", 0.2578, 0.166, 0.8603], ["O", 0.5281, 0.9432, 0.3386], ["O", 0.3883, 0.1742, 0.6265], ["O", 0.438, 0.4124, 0.3446], ["O", 0.0771, 0.3479, 0.8073], ["Ta", 0.0844, 0.3343, 0.4594], ["O", 0.2102, 0.8828, 0.6544], ["Ta", 0.5063, 0.6866, 0.5746], ["O", 0.3577, 0.3873, 0.6567], ["Ta", 0.0521, 0.5531, 0.5352], ["O", 0.9922, 0.9861, 0.8977], ["Ta", 0.762, 0.429, 0.5859], ["O", 0.1599, 0.4817, 0.5093], ["O", 0.6454, 0.2305, 0.729], ["O", 0.1685, 0.7074, 0.5712], ["O", 0.5211, 0.7547, 0.7273], ["O", 0.1187, 0.0524, 0.4685], ["O", 0.9972, 0.2511, 0.2355], ["O", 0.0098, 0.0696, 0.676], ["Ta", 0.73, 0.273, 0.4569], ["Ta", 0.9797, 0.232, 0.3085], ["O", 0.3651, 0.0063, 0.7673], ["O", 0.735, 0.4075, 0.41], ["O", 0.7772, 0.5144, 0.6552], ["O", 0.4562, 0.7915, 0.5373], ["O", 0.2316, 0.3192, 0.4237], ["O", 0.722, 0.5509, 0.329], ["Ta", 0.0259, 0.4779, 0.7025], ["O", 0.4939, 0.2556, 0.8124], ["O", 0.4065, 0.4936, 0.5582], ["O", 0.7817, 0.8222, 0.7141], ["O", 0.0012, 0.7542, 0.8661], ["O", 0.6783, 0.1575, 0.3963], ["O", 0.0567, 0.1077, 0.3152], ["Ta", 0.5865, 0.7202, 0.4455], ["Ta", 0.774, 0.6342, 0.7051], ["O", 0.1669, 0.3782, 0.323], ["O", 0.863, 0.3045, 0.3177], ["O", 0.3465, 0.7365, 0.819], ["O", 0.9901, 0.6821, 0.3778], ["Ta", 0.3083, 0.1244, 0.7891], ["Ta", 0.8976, 0.2063, 0.8221], ["O", 0.1109, 0.9246, 0.5675], ["Ta", 0.3744, 0.0075, 0.6234], ["O", 0.7516, 0.0217, 0.6674], ["Ta", 0.8389, 0.9251, 0.6457], ["O", 0.4189, 0.5784, 0.4289], ["O", 0.6827, 0.244, 0.6127], ["O", 0.8011, 0.0634, 0.3136], ["O", 0.2482, 0.1103, 0.3823], ["O", 0.1557, 0.5103, 0.4047], ["O", 0.6803, 0.7986, 0.8221], ["O", 0.9094, 0.4629, 0.7583], ["O", 0.4054, 0.832, 0.2394], ["O", 0.5102, 0.0086, 0.6619], ["O", 0.3429, 0.4963, 0.7641], ["O", 0.0369, 0.615, 0.6603], ["O", 0.2899, 0.9488, 0.8647], ["O", 0.3895, 0.6396, 0.6351], ["O", 0.9232, 0.9927, 0.5768], ["O", 0.6706, 0.7927, 0.6103], ["O", 0.909, 0.7826, 0.6461], ["O", 0.1844, 0.5845, 0.7403], ["Ta", 0.1425, 0.6672, 0.4104], ["O", 0.293, 0.7864, 0.4494], ["O", 0.5673, 0.8734, 0.4451], ["O", 0.3145, 0.2133, 0.5251], ["Ta", 0.3193, 0.4661, 0.3668], ["O", 0.0855, 0.5752, 0.8367], ["O", 0.0213, 0.6076, 0.4692], ["Ta", 0.6855, 0.1356, 0.3227], ["Ta", 0.9476, 0.6091, 0.8163], ["O", 0.9275, 0.4097, 0.5776], ["Ta", 0.0521, 0.7632, 0.6126], ["Ta", 0.7007, 0.1623, 0.6729], ["O", 0.785, 0.4828, 0.8442], ["O", 0.6197, 0.1015, 0.4944], ["O", 0.1202, 0.9809, 0.8001], ["O", 0.2302, 0.7529, 0.3421], ["Ta", 0.4228, 0.9193, 0.8238], ["Ta", 0.3916, 0.7911, 0.3112], ["O", 0.8498, 0.0678, 0.7736], ["O", 0.1232, 0.3676, 0.6871], ["O", 0.9044, 0.7983, 0.289], ["O", 0.8803, 0.2975, 0.6824], ["Ta", 0.0696, 0.0836, 0.3857], ["O", 0.5304, 0.9782, 0.886], ["Ta", 0.5965, 0.3875, 0.3628], ["O", 0.3074, 0.5145, 0.8729], ["O", 0.5818, 0.4139, 0.5855], ["Ta", 0.17, 0.2384, 0.6777], ["O", 0.1793, 0.2079, 0.6015], ["O", 0.9199, 0.6968, 0.7567], ["Ta", 0.4588, 0.9323, 0.4888], ["O", 0.584, 0.252, 0.3225], ["Ta", 0.2268, 0.5339, 0.811], ["O", 0.5796, 0.9724, 0.7824], ["O", 0.9108, 0.3261, 0.4644], ["O", 0.394, 0.97, 0.5543], ["O", 0.6221, 0.6912, 0.5125], ["O", 0.8906, 0.1337, 0.8841], ["O", 0.9869, 0.1962, 0.3976], ["O", 0.9443, 0.9018, 0.3881], ["O", 0.2607, 0.2004, 0.734], ["Ta", 0.6856, 0.8855, 0.7658], ["Ta", 0.0947, 0.0764, 0.5436], ["Ta", 0.1146, 0.9409, 0.871], ["O", 0.6131, 0.1037, 0.2504], ["O", 0.7077, 0.7049, 0.4011], ["O", 0.59, 0.585, 0.6868], ["Ta", 0.3971, 0.3378, 0.5879], ["O", 0.4867, 0.3122, 0.4289], ["Ta", 0.6744, 0.3399, 0.7899], ["O", 0.3836, 0.0394, 0.4563], ["O", 0.9127, 0.6183, 0.5657], ["O", 0.7569, 0.2458, 0.8245], ["O", 0.4047, 0.6389, 0.3276], ["Ta", 0.3272, 0.1621, 0.4507], ["O", 0.7172, 0.3746, 0.5145], ["H", 0.5718, 0.1545, 0.2385], ["H", 0.4788, 0.9244, 0.2311], ["H", 0.8702, 0.7496, 0.2567], ["H", 0.0484, 0.2253, 0.213], ["H", 0.9482, 0.044, 0.8943], ["H", 0.3305, 0.2259, 0.8832], ["H", 0.6238, 0.0005, 0.8858], ["H", 0.3949, 0.5681, 0.8888]]}, "definitions": "The barrier for holes is the channel's valence edge less the insulator's, and that for electrons is the insulator's conduction edge less the channel's. By our own rule, the glass's valence edge passes over one filled level for every 20 anions, which in oxides usually puts it 0.2 to 0.7 eV under the highest, and with nitrogen can put it further. Its conduction edge passes over up to as many empty levels that are spread over fewer than ten atoms.", "run_times": ["r²SCAN and HSE06 on the channel in our DFT code, 2 runs (3 to 12 atoms): 24 to 45 s each on 16 vCPUs (AMD EPYC, Intel Xeon).", "melt, quench and vibrations of the glass with PET-MAD, 6 runs (98 atoms): 900 to 1,981 s each on 4 vCPUs (AMD EPYC, Intel Xeon).", "r²SCAN relaxation of the glass in our DFT code, 6 runs (98 atoms): 135 to 507 s each on 16 vCPUs (AMD EPYC, Intel Xeon).", "levels of the glass in our DFT code, once with HSE06 and twice with dielectric-dependent PBE0, 6 runs (98 atoms): 205 to 414 s each on 16 vCPUs (AMD EPYC).", "melt and quench of the film with PET-MAD, 16 runs (131 atoms): 1,099 to 2,170 s each on 4 vCPUs (AMD EPYC, Intel Xeon).", "relaxation of the sheet on the film with PET-MAD and D3, 16 runs (167 atoms): 365 to 688 s each on 4 vCPUs (AMD EPYC).", "r²SCAN+rVV10 relaxation of the stack in our DFT code, 16 runs (167 atoms): 73 to 326 s each on 16 vCPUs (AMD EPYC, Intel Xeon)."]}